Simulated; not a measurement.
{"fragment": "MoO2I2", "formula": "MoO2I2", "covered_by": "C*, 10 in the cell, or 8.9 a nm²", "face": "Mo(110)", "about": "Part of a network of reactions for the thermal atomic layer deposition of Mo on itself. The slab was cut from the crystal at rev-vdW-DF2's lattice (a = 3.149 Å), and is 6.7 Å thick, with its lowest 50% of atoms held. In rev-vdW-DF2's tests of this slab with Cl, CO and an adatom, a finer k-mesh than the energies' moved an energy of adsorption by up to 0.03 eV (1.5%), a wider cell (where the site was the same) by 0.02 eV (0.8%), and more held layers by 0.02 eV (0.9%), where the percentages are of those energies' mean size. ", "method": "Plane-wave PAW DFT in our DFT code. rev-vdW-DF2 made the structures and vibrations, from starts that learned potentials proposed, and r²SCAN+rVV10, optB88-vdW and RPBE are single points on those structures. optB88-vdW is close kin to rev-vdW-DF2, so their agreement shows little. RPBE has no dispersion, so it binds large fragments too weakly, to the slab and to each other. A star marks what is adsorbed. Energies are electronic, with no zero-point energy unless they say so. PET-MAD ran with D3 dispersion. The slab is Mo64, with its lowest 32 atoms held, in a cell of 1.12 nm² by 25 Å, with a dipole correction. Its k-mesh is 2×2 shifted for structures and 3×3 for energies, which are extrapolated from a Gaussian smearing of 0.2 eV. Each energy had a search for lower electronic states. rev-vdW-DF2's also tested for a magnet, and the other methods have spin only where it found one. In a bond or a structure the slab's atoms are marked (s) and the layer's (l), and z is from the slab's highest atom under the layer alone. Atoms count as bonded within 1.22 times the sum of their covalent radii plus 0.1 Å, and hollows of different stacking aren't told apart. Wavenumbers are with the slab held still, so by the reduced mass the stretch of a bond to one of its atoms is too low, by up to about half where that atom is much the lighter. The layer is held still too, so the stretch of a heavy atom's bond to one of its light atoms can be several times too low. The layer's copies are spectators, and whatever the equation names is added to them. Every structure has that same count, which stay whole on the slab but are arranged anew, and its energy is taken against the layer alone, as its own search arranged it, which needn't be the lowest way. What is added can squeeze the spectators into the rest of a small cell, which can cost more than on a wide face at this coverage. Only a metal atom that is added, bare or in a complex, may bond to spectators, and not if one of its ligands is their like. Any other bond to one counts as another species, and so as another step. Whether such a layer would form, or last at a process's temperature, isn't tested here.", "the_layer_alone_in_rev-vdW-DF2": {"copies_by_their_bonds": {"C to 3 Mo": 3, "C to 5 Mo": 3, "C to 6 Mo": 2, "C to 4 Mo": 2}, "copies_under_a_slab_atom": 4, "it_rebuilds_the_face": "It moves atoms of the slab by up to about 1.5 Å."}, "known_errors": ["Against 9 binding energies of H, O and small molecules on Ru, Rh and Ir, derived from measurements, the mean absolute error was 0.33 eV (29% of the mean size) in rev-vdW-DF2, 0.49 (43%) in r²SCAN+rVV10, 0.33 (29%) in optB88-vdW and 0.29 (25%) in RPBE. In rev-vdW-DF2, all of them were too strong. RPBE's error is mostly that of NH₃ and two alkanes, which it binds too weakly or not at all. In rev-vdW-DF2, 7 differences between them of over 0.2 eV (0.61 on average) were 25% off, and 100% had the right sign. So rev-vdW-DF2 missed our pass mark (0.2 eV and 25%, with differences under 50% off and 85% right in sign). Trends between faces are barely tested. No measured case had a halogen, a precursor or a large ligand, or was on Mo or a compound.", "In all 26 whole reactions that were checked against tabulated enthalpies (of metal halides, carbonyls and RuO₄), all four methods put the way from the gaseous precursor to the film too far uphill, by a mean 1.6 to 1.9 eV a molecule (47% to 57% of the mean size). Their spread doesn't show this error, and how it's shared among the steps is unknown.", "That check is of clean faces. Among spectators only two values were checked, water's binding among O on Ru and CO's barrier to burning among O on Rh (with 0.44 of a layer, against the measured 0.5), and the mean absolute error was 0.18 eV (20% of the mean size) in rev-vdW-DF2, 0.33 (37%) in r²SCAN+rVV10, 0.18 (21%) in optB88-vdW and 0.27 (30%) in RPBE. These are too few for a pass.", "A lower arrangement may exist. A fragment that is no step's reactant has seldom had such a start.", "Of 161 random states and tops on covered faces, a search twice as long from another seed found one lower by over 0.1 eV for 29 (18%), by 1.12 eV at most, and only a higher one for 25. It found one for 1 of the 2 that had none.", "In 14 random cases with no spin in the narrower cells, VASP's r²SCAN+rVV10 gave the saddles' heights over their two ends within 0.008 eV of this program's on average (1.0% of their mean size), and 0.04 eV at worst."], "search": "The learned potential PET-MAD relaxed 56 starts, and then 80 changes to the lowest. The starts brought the free molecule down onto the layer or into a hole in it, or took its poses from the clean face, so a lower form may lie behind a barrier. Some were set aside, as it broke up (17 starts); two spectators came within bonding distance (8 starts); it bonded to a spectator (1 start). Another learned potential relaxed the lowest again. DFT relaxed 1 of the proposed structures.", "reaction": "MoO2I2(g) → MoO2I2*", "its_energy_eV": {"covered": {"rev-vdW-DF2": -6.85, "r²SCAN+rVV10": -7.14, "optB88-vdW": -6.73, "RPBE": -4.48, "range": "2.66 eV, 42% of their mean size (0.41 eV without RPBE)", "signs": "agree"}}, "in_rev-vdW-DF2": {"bonded": "Mo to 4 Mo; I to 1 Mo; I to 3 Mo; O to 3 Mo; O to 1 Mo", "bonds_to_the_slab_Å": {"Mo1–Mo(s)": [2.46, 2.86, 3.02, 3.1], "I2–Mo(s)": [2.77], "I3–Mo(s)": [2.81, 2.93, 3.27], "O4–Mo(s)": [2.11, 2.16, 2.17], "O5–Mo(s)": [1.9]}, "own_bonds_Å": {"Mo1–I2": 2.88, "Mo1–I3": 3.05, "Mo1–O4": 1.99, "Mo1–O5": 1.91}, "bader_charge_e": -1.87, "bader_charges_e": {"Mo1": 1.04, "I2": -0.41, "I3": -0.38, "O4": -1.16, "O5": -0.96}, "work_function_eV": {"the_layer_alone": 5.08, "with_it": 4.61}, "wavenumbers_cm-1": "45 56 78 80 106 115 119 153 190 211 318 383 466 550 607", "to_the_nearest_spectators_Å": ["Mo1–C(l) 3.64", "O4–C(l) 3.70", "I3–C(l) 3.73"], "structure_Å": "Mo1 0.00 0.00 0.92; I2 0.46 -2.18 2.74; I3 2.98 0.33 1.45; O4 0.25 1.90 0.37; O5 -1.80 -0.20 1.53; Mo(s) -0.06 -1.04 -1.32; Mo(s) -1.13 1.73 -1.29; Mo(s) 1.60 1.50 -1.27; Mo(s) -2.63 -0.32 -0.17; Mo(s) 0.92 -3.45 0.32; Mo(s) 2.83 -0.89 -1.21; Mo(s) 4.54 1.55 -0.54; Mo(s) -0.05 3.92 -0.15; C(l) 1.45 -2.45 -1.35; C(l) 1.09 5.08 -1.30; C(l) 6.43 0.62 0.05"}, "notes": ["So that value says nothing of the layer's effect, and isn't given."], "doubts": ["Some of these results are doubtful; see the notes after them."], "notes_on_the_results": {"doubts": ["MoO2I2*, with the layer, moves an atom of the slab by about 1.74 Å, so it doesn't simply lie on the face as that was cut.", "On PET-MAD 18 of 56 starts of MoO2I2* broke up, so it may split where it reaches the slab, as most of those starts put it in a ready hole in the layer. Its state is only the lowest that stayed whole."]}, "run_times": ["a search for a fragment's layers with the learned potential PET-MAD (82 atoms): 2,179 s on 16 vCPUs (AMD EPYC).", "anneals by molecular dynamics, and relaxations with a learned potential, and not DFT (74 atoms): 106 s on one shared H100.", "relaxations with a learned potential, and not DFT, 2 runs (74 to 79 atoms): 1 s each on one shared H100.", "rev-vdW-DF2 relaxation of a slab in our DFT code, 6 runs (74 to 79 atoms): 49 to 177 s each on 16 vCPUs (AMD EPYC).", "rev-vdW-DF2 single point on a slab in our DFT code, with a search for lower electronic states, 5 runs (74 to 79 atoms): 59 to 761 s each on 16 vCPUs (AMD EPYC, Intel Xeon).", "a search for a fragment's poses with the learned potential PET-MAD (69 atoms): 658 s on 16 vCPUs (AMD EPYC).", "a search for a fragment's poses among spectators with the learned potential PET-MAD (79 atoms): 1,065 s on 16 vCPUs (AMD EPYC).", "r²SCAN+rVV10 single point on a slab in our DFT code, with a search for lower electronic states, 3 runs (74 to 79 atoms): 194 to 3,193 s each on 16 vCPUs (AMD EPYC, Intel Xeon).", "optB88-vdW single point on a slab in our DFT code, with a search for lower electronic states, 3 runs (74 to 79 atoms): 51 to 1,453 s each on 16 vCPUs (AMD EPYC, Intel Xeon).", "RPBE single point on a slab in our DFT code, with a search for lower electronic states, 3 runs (74 to 79 atoms): 45 to 1,203 s each on 16 vCPUs (AMD EPYC, Intel Xeon).", "rev-vdW-DF2 force constants of an adsorbate by finite differences in our DFT code (79 atoms): 638 s on 16 vCPUs (AMD EPYC).", "rev-vdW-DF2 relaxation with a molecule's height held in our DFT code, with the learned potential PET-MAD choosing the steps (79 atoms): 1,185 s on 16 vCPUs (AMD EPYC)."]}